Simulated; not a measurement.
{"formula": "Rb4Sm3PuS8", "space_group": "R-3m", "property": "band gap", "method": {"name": "HSE06, without phonons or spin–orbit coupling", "program": "Our DFT code (and our DFT code for the ground state's spin–orbit coupling)", "known_error": "We have no test on such magnets, and in our tests on four magnetic dioxides of actinides HSE06 missed the measured gap by 0.3 eV on average."}, "notes": ["Whether the gap is direct is left open, since the calculated cell is nearly 4 copies of a smaller one, whose bands it folds together.", "Real 4f levels can lie within the gap, and absorb light below it.", "Spin–orbit coupling, which is left out, splits a partly filled f shell, and may change this gap markedly.", "The remaining notes are on the crystal's structure and ground state.", "Sm is calculated as trivalent, with its 4f electrons held in the core, so their moment and levels are left out. Its PAW file is pslibrary's, regenerated with an added f projector that was set by agreement with VASP.", "Sm's empty 4f level may really lie below the conduction band, and narrow the gap.", "A partly filled 5f shell has several states in r²SCAN, and a calculation can end in one that is up to 0.1 eV per atom above the lowest, with another gap and another ranking of the magnetic orders.", "r²SCAN puts the filled 5f levels of plutonium too high and the empty ones too low, so the real gap may be much wider than r²SCAN's.", "r²SCAN+rVV10 can choose the wrong magnetic order, or give one to a crystal that really has none."], "caution": "The crystal's structure or ground state is in some doubt; see the notes after the results.", "structure": {"cell": {"a": 8.278, "c": 22.829}, "sites": [["Rb", "3a", 0, 0, 0], ["Rb", "9e", 0.5, 0, 0], ["Sm", "9d", 0.5, 0, 0.5], ["Pu", "3b", 0, 0, 0.5], ["S", "6c", 0, 0, 0.2327], ["S", "18h", 0.1668, 0.8332, 0.5656]], "relaxed_in": "r²SCAN+rVV10", "starting_structure": "a calculated one from the Alexandria database"}, "values": {"band_gap_eV": 2.37, "gap_type": null, "least_direct_gap_eV": null, "band_gap_with_spin_orbit_eV": null}, "ground_state": {"method": "r²SCAN+rVV10", "program": "Our DFT code, and our DFT code for spin–orbit coupling", "energy_above_hull_meV_per_atom": 0, "band_gap_eV": 0.95, "band_gap_with_spin_orbit_eV": 0.8, "magnetic_order_without_4f_moments": "ferromagnetic", "kind_of_order_is_decided_in_this_method": false}, "notes_on_the_results": {"notes": ["HSE06 with spin–orbit coupling isn't set up here for magnets. The change that the coupling makes in r²SCAN+rVV10 would leave a gap of 2.23 eV, but what it does to this partly filled shell there needn't hold in HSE06.", "The remaining notes are on the crystal's structure and ground state.", "The ground state's moments on plutonium are the spins alone, without the orbital moments that spin–orbit coupling brings. The real moments on plutonium, and their order, may be quite different, or they may vanish.", "The magnetic order is undecided, since the lowest states are too close to rank with confidence. The spins lie 8.3 Å or more apart and hardly couple, so they would be paramagnetic at all but the lowest temperatures.", "The earlier builds can't add it with PAW files that hold 4f electrons in the core. The runs started from the ground state's moments, but not from its filling of the f orbitals, and may have ended in another. The two runs' gaps are 0.87 eV with the coupling and 1.01 eV without it, and the gap that is given adds that change to the ground state's own. The run with the coupling was started afresh, and also from the state without it. The starts ended within 0.1 meV per atom of each other, and the first is given. The spins' common axis was held where it started, and another may be lower in energy."]}, "run_times": {"this_property": ["Our DFT code, HSE06 single point with band energies, 2 runs (16 atoms, 16 k-points, bands at 6 k-points, spin-polarised): 4.9 to 8.7 min each on 16 vCPUs.", "Our DFT code, PBEsol+U single point, 2 runs (16 atoms, 9 k-points, spin-polarised): 18 to 40 s each on 4 vCPUs (Intel Xeon).", "Our DFT code, PBEsol+U search for the lowest filling of the orbitals (16 atoms, 9 k-points, spin-polarised, light settings): 80 s on 4 vCPUs (Intel Xeon).", "Together these used 3.8 vCPU-hours."]}}